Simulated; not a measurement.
{"formula": "Bi2Te2O5(TeO3)2", "space_group": "P2_1/c", "property": "refractive index and optical absorption", "method": {"name": "r²SCAN by independent particles, moved to HSE06's gap, without excitons, local fields, phonons or spin–orbit coupling", "program": "dft", "known_error": "In our tests on 54 crystals with direct gaps over 1.2 eV, it missed the refractive index measured below the gap by 3% on average, while Abbe numbers were about a quarter too high, and absorption near the edge was often only half the measured."}, "notes": ["If p, d or f levels of Bi and Te form a band edge, spin–orbit coupling mixes them, which can brighten a weak or forbidden transition, though not one that parity forbids, and can shrink the spread between polarisations.", "The onsets share the error of HSE06's gap. In our tests on 56 compounds of Tl, Pb or Bi, HSE06 without spin–orbit coupling missed the measured gap by 0.5 eV on average, and was usually too wide.", "Coordinates of k are in the reciprocal axes of the conventional cell.", "The remaining notes are on the crystal's structure and ground state.", "Without spin–orbit coupling, the gap in r²SCAN of a compound of Pb, Bi or Po can be far wider than the real one, as it is in PbTe and Bi₂Te₃.", "With spin–orbit coupling a gap in r²SCAN is usually too narrow, so it needn't be nearer the real one than the gap without."], "caution": "Some of these results are doubtful; see the notes after them.", "values": {"refractive_index_at_long_wavelengths": 2.21, "electronic_permittivity": 4.91, "refractive_index_at_589_nm": 2.3, "refractive_index_at_589_nm_by_polarisation": {"at 15° from c": 2.24, "along b": 2.32, "at 30° from a": 2.33}, "birefringence_at_long_wavelengths": 0.071, "birefringence_at_589_nm": 0.084, "abbe_number": 21, "onset_of_direct_absorption_at_1_per_μm_eV": 4.17, "onset_above_band_gap_eV": 0.11, "onset_of_direct_absorption_at_10_per_μm_eV": 4.45, "direct_absorption_at_589_nm_per_μm": 0, "efficiency_of_an_ideal_solar_cell_0.5_μm_thick_by_direct_absorption_percent": 0.0}, "measured": ["Measured on Bi2Te4O11 (chekhovichite, P21): refractive index 2.45 (at 589 nm, least principal value).", "Measured on Bi2Te4O11 (chekhovichite, P21): refractive index 2.65 (at 589 nm, greatest principal value).", "Measured on Bi2Te4O11 (chekhovichite, P21): refractive index 2.5 (at 589 nm, middle principal value)."], "structure": {"cell": {"a": 7.019, "b": 8.015, "c": 19.64, "beta": 105.76}, "sites": [["Bi", "4e", 0.143, 0.1183, 0.0778], ["Bi", "4e", 0.347, 0.6106, 0.915], ["Te", "4e", 0.0351, 0.1643, 0.2542], ["Te", "4e", 0.1827, 0.6431, 0.0722], ["Te", "4e", 0.3395, 0.1197, 0.926], ["Te", "4e", 0.4874, 0.0846, 0.7424], ["O", "4e", 0.0571, 0.6762, 0.9702], ["O", "4e", 0.0637, 0.6466, 0.3444], ["O", "4e", 0.0991, 0.0717, 0.958], ["O", "4e", 0.2062, 0.5226, 0.7666], ["O", "4e", 0.2077, 0.154, 0.7493], ["O", "4e", 0.2439, 0.169, 0.3925], ["O", "4e", 0.321, 0.6544, 0.5836], ["O", "4e", 0.3673, 0.519, 0.0373], ["O", "4e", 0.3856, 0.6033, 0.1885], ["O", "4e", 0.4616, 0.1724, 0.0218], ["O", "4e", 0.4765, 0.224, 0.6649]], "relaxed_in": "r²SCAN", "starting_structure": "a measured one from the Crystallography Open Database"}, "ground_state": {"method": "r²SCAN", "program": "dft", "energy_above_hull_meV_per_atom": 0, "magnetic_order": "none"}, "notes_on_the_results": {"notes": ["Every transition is moved up by 0.73 eV, which makes the least direct gap 4.14 eV, as in HSE06. The band gap in HSE06 is 4.06 eV, and without phonons nothing is absorbed between the two.", "The transition across r²SCAN's least direct gap, at a point near k = (0.46, 0.32, −0.64), is weak: its Kane energy 2|p|²/m is 0.10 eV, as a mean over polarisations. That is summed over the 2 transitions within about 0.03 eV of the lowest. The first transition at that point whose mean Kane energy is 1 eV or more lies 0.48 eV higher.", "Some polarisation reaches 1 per μm at 4.15 eV, and at 4.28 eV all of them do, a spread of 0.13 eV. The first polarisation lies at 31° from a and the last at 7° from c, 82° apart.", "Up to 11 eV, the mean ε₂, smoothed, has a peak of 7.2 at 6.1 eV.", "Spin–orbit coupling, which is left out, narrows the least direct gap by 0.38 eV, and may move the onsets by as much.", "The remaining notes are on the crystal's structure and ground state.", "The ground state's band edges weren't searched for again with spin–orbit coupling, so its gap with that may be too wide."]}, "run_times": {"this_property": ["HSE06 single point with band energies (68 atoms, 4 k-points, bands at 3 k-points): 75 s on 32 vCPUs (AMD EPYC).", "r²SCAN single point with independent-particle optics, 2 runs (68 atoms, 18 k-points): 60 s (1 k-point for the optics, 110 empty bands) and 34 min (218 empty bands) on 16 vCPUs (AMD EPYC).", "Together these used 10 vCPU-hours."]}}